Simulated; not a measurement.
{"formula": "Ca2Pt2Cd", "space_group": "Immm", "property": "surface energy and work function", "of": {"face": "(1 0 1)", "terminations": ["Cd, with Ca at 0.79 Å beneath it as cut", "Ca, with 2 Pt at 1.18 Å beneath it as cut"]}, "method": {"name": "r²SCAN on a slab", "program": "dft", "known_error": "In our r²SCAN tests, work functions were 0.2 eV too low on average and up to 0.7 (37 faces of 16 crystals), and five elements' mean surface energies within 21% of measurement; compounds' are untested."}, "notes": ["The surface stress is rough: in our test on one face of a metal, it went from 0.8 to 1.9 N/m with the mesh and the thickness.", "The cut breaks 14.2 Ca–Cd (3.38 to 3.40 Å), 14.2 Ca–Pt (3.10 Å), 10.6 Ca–Ca (3.43 to 3.78 Å) and 7.1 Pt–Cd (2.75 Å) bonds per nm², for the two new faces together.", "The slab's two sides differ, so its energy and stress are their means, and any pair of numbers is in the order of the terminations.", "The slab is bare and stoichiometric. A learned potential (PET-OMat) chose its cut and starting positions, from which r²SCAN relaxed it, with its middle held. A reconstruction may have been missed, and no other thickness was tried.", "The values leave out spin–orbit coupling."], "values": {"mean_surface_energy_J_per_m2": 1.0, "work_function_eV": [3.52, 2.39], "mean_tensile_surface_stress_averaged_over_directions_N_per_m": 1.4, "outer_atoms_move_out_from_slab_middle_A": [{"Cd": -0.07}, {"Ca": -0.15}]}, "structure": {"cell": {"a": 4.442, "b": 5.88, "c": 8.524}, "sites": [["Ca", "4i", 0, 0, 0.2987], ["Pt", "4g", 0, 0.2745, 0], ["Cd", "2b", 0, 0.5, 0.5]], "relaxed_in": "r²SCAN", "starting_structure": "a calculated one from the Materials Project", "slab": {"atoms": 20, "thickness_A": 15.8, "surface_cell": {"a": 5.63, "b": 5.63, "gamma": 117.1}}}, "ground_state": {"method": "r²SCAN", "program": "dft", "energy_above_hull_meV_per_atom": 0, "magnetic_order": "none"}, "notes_on_the_results": {"notes": ["Another cut of this face gives 0.98 J/m²."]}, "run_times": {"this_property": ["The learned potential PET-OMat, first guess at the structure, which DFT may not use (5 atoms): 10 s on 4 vCPUs (AMD EPYC).", "The learned potential PET-OMat, screening and relaxations of candidate slabs, 3 runs (at most 112 atoms): from 30 s (1 face) to 2.9 min (12 faces) on 16 vCPUs, summing to 3.9 min.", "r²SCAN relaxation in a fixed cell, 5 runs (cell with vacuum, 4 steps): from 27 s (20 atoms, 63 k-points) to 76 s (40 atoms, 28 k-points) on 16 vCPUs (AMD EPYC), summing to 4.0 min.", "r²SCAN single point, 8 runs: from 27 s (5 atoms, 2,366 k-points) to 1.9 min (40 atoms, 60 k-points, cell with vacuum) on 16 vCPUs (AMD EPYC), summing to 6.8 min.", "r²SCAN single point, 2 runs (5 atoms): 39 s (1,700 k-points) and 81 s (2,080 k-points) on 4 vCPUs (AMD EPYC).", "Together these used 4.1 vCPU-hours.", "These runs were for 5 cuts of its faces together."]}}